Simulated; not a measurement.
{"formula": "Cs3Na2NpS6", "space_group": "C2/m", "property": "refractive index and optical absorption", "method": {"name": "r²SCAN+rVV10 by independent particles, moved to HSE06's gap, without excitons, local fields, phonons or spin–orbit coupling", "program": "dft", "known_error": "In our tests on 54 crystals with direct gaps over 1.2 eV, it missed the refractive index measured below the gap by 3% on average, while Abbe numbers were about a quarter too high, and absorption near the edge was often only half the measured."}, "notes": ["The onsets share the error of HSE06's gap. In our three tests on gaps that end in an empty f level, HSE06 without spin–orbit coupling lay 0 to 1.1 eV above the measured optical gap.", "Coordinates of k are in the reciprocal axes of the conventional cell.", "The remaining notes are on the crystal's structure and ground state.", "With spin–orbit coupling a gap in r²SCAN+rVV10 is usually too narrow, so it needn't be nearer the real one than the gap without."], "caution": "Some of these results are doubtful; see the notes after them.", "values": {"refractive_index_at_long_wavelengths": 2.28, "electronic_permittivity": 5.22, "refractive_index_at_589_nm": 2.78, "refractive_index_at_589_nm_by_polarisation": {"at 23° from a": 2.73, "along b": 2.77, "at 39° from c": 2.83}, "birefringence_at_long_wavelengths": 0.02, "birefringence_at_589_nm": 0.098, "abbe_number": null, "onset_of_direct_absorption_at_1_per_μm_eV": 1.93, "onset_above_band_gap_eV": 0.18, "onset_of_direct_absorption_at_10_per_μm_eV": 2.31, "direct_absorption_at_589_nm_per_μm": 0.79, "efficiency_of_an_ideal_solar_cell_0.5_μm_thick_by_direct_absorption_percent": 19.9}, "structure": {"cell": {"a": 7.181, "b": 12.377, "c": 8.102, "beta": 106.22}, "sites": [["Cs", "2a", 0, 0, 0], ["Cs", "4g", 0, 0.3168, 0], ["Na", "4h", 0, 0.1642, 0.5], ["Np", "2d", 0, 0.5, 0.5], ["S", "4i", 0.2792, 0, 0.6931], ["S", "8j", 0.2053, 0.3556, 0.6786]], "relaxed_in": "r²SCAN+rVV10", "starting_structure": "a calculated one from the Alexandria database"}, "ground_state": {"method": "r²SCAN+rVV10", "program": "dft", "energy_above_hull_meV_per_atom": 160, "magnetic_order": "none"}, "notes_on_the_results": {"notes": ["Every transition is moved up by 1.25 eV, which makes the least direct gap 1.75 eV, as in HSE06. That is also its band gap.", "The transition across r²SCAN+rVV10's least direct gap, at the zone-boundary point k = (0, 1, 0.5), is forbidden or nearly so: its Kane energy 2|p|²/m is under 0.01 eV. No transition at that point up to 3.0 eV higher has a mean Kane energy of 1 eV.", "Some polarisation reaches 1 per μm at 1.89 eV, and at 2.26 eV all of them do, a spread of 0.38 eV. The first polarisation lies at 3° from a and the last at 16° from c, 61° apart. In between, the strongest absorption falls back to 0.72 per μm, at 2.14 eV.", "Up to 9 eV, the mean ε₂, smoothed by 0.1 eV, has peaks of 7.4 at 2.5 eV, 4.1 at 3.3 eV, 3.6 at 4.5 eV and 9.6 at 5.4 eV.", "Light of 589 nm lies above the direct gap, so the index there is the real part of a complex one, which we haven't tested and which can change fast with the wavelength. The mean index doesn't rise from 656 nm to 486, where it is 2.63 and 2.45, so it has no Abbe number.", "Sunlight (AM1.5G) offers 21.0 mA/cm² above the band gap of 1.75 eV, of which a film 500 nm thick on a mirror, with no reflection at its front, absorbs 15.0. With only the radiative loss of a perfect absorber with that gap, a film's efficiency would be 19.9%. That is as uncertain as the absorption near the edge.", "The shift exceeds the gap that it corrects, so the strength of the absorption near the edge is uncertain. With an empty 5f shell, the real absorption can begin far under HSE06's gap. UO₃'s begins about 1 eV under it (Wei et al., Chem. Sci. 16, 6744, 2025), and uranyl salts absorb from 2.5 eV (Skrodzki et al., Sci. Rep. 8, 11629, 2018), though our HSE06 gives UO₂F₂ a gap of 5.0 eV. If p, d or f levels of Np form a band edge, spin–orbit coupling mixes them, which can brighten a weak or forbidden transition, though not one that parity forbids, and can shrink the spread between polarisations. r²SCAN+rVV10 misplaces the f levels of Np, so the transitions from or to them are unreliable.", "Spin–orbit coupling, which is left out, narrows the least direct gap by 0.34 eV, and may move the onsets by as much. The absorption at 589 nm could then be much stronger. A solar cell's efficiency could be far from this one.", "The remaining notes are on the crystal's structure and ground state.", "At its size, the gap in r²SCAN+rVV10 is typically 20 to 40% too narrow, by our tests, and can be under half the real one."]}, "run_times": {"this_property": ["HSE06 single point with band energies (12 atoms, 48 k-points, bands at 5 k-points): 1.9 min on 16 vCPUs (AMD EPYC).", "r²SCAN+rVV10 single point with independent-particle optics, 2 runs (12 atoms, 100 k-points): 28 s (1 k-point for the optics, 32 empty bands) and 3.4 min (74 empty bands, k·p interpolation between the k-points) on 16 vCPUs (Intel Xeon).", "Together these used 91 vCPU-minutes."]}}